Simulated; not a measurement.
{"formula": "BaCaPt2Ga4", "space_group": "Amm2", "property": "orbital make-up of the electronic states", "method": {"name": "r²SCAN, with Löwdin's projections of the states", "program": "our DFT code", "known_error": "In our tests on 61 crystals, our DFT code and VASP agreed within 0.05 eV on a centre and 1 point on a share nine times in ten, but another choice of orbitals often changes a share by 10 to 60% of itself, and typically moves a centre by 0.1 eV, or by 0.3 for an early metal's d and 0.7 for a metal's p."}, "notes": ["Our DFT code projects the states on free atoms' orbitals, made orthogonal by Löwdin's method, and our own script averages over energy, so counts and shares are approximate.", "A shell's centre is the mean energy of the middle 80% of its filled states, over all its element's atoms, and its marks are the means around their 10% and 90% points. Its count includes its share of the bonds, so a formally empty shell has one too.", "Energies are from the Fermi level, and states are counted down to −12 eV, or −17 for Ba 5p, Ga 4s and Ga 4p. A shell may have gaps between its marks, so its centre is a mean and needn't be a level. Weight in a distant band can pull a mark far out, and the centre too.", "Densities of states are of both spins, and are converged to about 5%, except beside narrow peaks and in dips. Those at the Fermi level are averaged over about 0.1 eV, so beside a steep edge they take in its tail.", "The rest of the states lies in shells that aren't named, such as most elements' outer s, or in no orbital, as between the atoms. Most metals' empty p shells aren't projected on, so their neighbours' counts and shares take in part of that weight.", "The empty d shells of Ba and Ca are projected on for the shares, and not for the counts.", "The d shells of Ba and Ca are wide enough to take in part of the neighbours' states, so their weight at the Fermi level can be too high.", "These states are calculated without spin–orbit coupling, which would split Ba 5p and Pt 5d."], "values": {"filled_shells": {"Ba 5p": {"electrons_per_atom": 5.9, "centre_eV": -13.61, "lower_mark_eV": -13.8, "upper_mark_eV": -12.1}, "Pt 5d": {"electrons_per_atom": 9.0, "centre_eV": -3.73, "lower_mark_eV": -5.4, "upper_mark_eV": -2.2}, "Ga 4s": {"electrons_per_atom": 1.3, "centre_eV": -6.33, "lower_mark_eV": -9.2, "upper_mark_eV": -1.6}, "Ga 4p": {"electrons_per_atom": 2.4, "centre_eV": -3.08, "lower_mark_eV": -7.7, "upper_mark_eV": -0.5}}, "states_at_the_fermi_level_per_eV_per_atom": 0.43, "mean_states_per_eV_per_atom_in_ranges_from_the_fermi_level": {"−1.5 to 0 eV": 0.44, "−0.3 to 0 eV": 0.37, "0 to 0.3 eV": 0.46, "0 to 1.5 eV": 0.37}, "shares_at_the_fermi_level_percent": {"Ga 4p": 52, "Ba 5d": 13, "Pt 5d": 13, "Ca 3d": 9, "Ga 4s": 6, "the rest": 7}, "states_at_the_fermi_level_per_eV_per_atom_of_its_element": {"Ba 5d": 0.44, "Ca 3d": 0.31, "Pt 5d": 0.21, "Ga 4s": 0.055, "Ga 4p": 0.44}}, "structure": {"cell": {"a": 7.438, "b": 4.191, "c": 11.241}, "sites": [["Ba", "2a", 0, 0, 0], ["Ca", "2b", 0.5, 0, 0.1053], ["Pt", "2a", 0, 0, 0.2733], ["Pt", "2b", 0.5, 0, 0.8332], ["Ga", "4c", 0.2019, 0, 0.7206], ["Ga", "4c", 0.3142, 0, 0.379]], "relaxed_in": "r²SCAN", "starting_structure": "a calculated one from the Open Quantum Materials Database"}, "ground_state": {"method": "r²SCAN", "program": "our DFT code", "energy_above_hull_meV_per_atom": 54, "magnetic_order": "none"}, "notes_on_the_results": {"notes": ["Within 1.5 eV of the Fermi level the density of states, per eV and atom and averaged over about 0.1 eV, is highest (0.53) at −1.05 eV. Within 1.5 eV of the Fermi level it is lowest (0.28) at +1.20 eV."]}, "run_times": {"this_property": ["Our DFT code, r²SCAN single point with density of states, 2 runs (8 atoms, 405 k-points, 2,601-point k-mesh for the density of states): 53 to 55 s each on 16 vCPUs (AMD EPYC).", "Of these, the runs added for the analysis of the shells (methods run: r²SCAN) used 15 vCPU-minutes.", "Of these, the runs added for the analysis of the Fermi level (methods run: r²SCAN) used 14 vCPU-minutes.", "A calculation may also rest on runs that weren't added for it."]}}